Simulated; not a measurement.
{"formula": "Hf2In", "space_group": "I4/mmm", "property": "optical response and colour of a metal", "method": {"name": "r²SCAN", "program": "dft", "known_error": "In our tests on 21 metals, its reflectance near 633 nm missed the measured one by 4 percentage points in the median, but by 19 to 28 in copper, TiN and AuAl₂, and in an earlier test by 38 in VN."}, "notes": ["The spectrum is that of independent particles, without local fields or spin–orbit coupling. The free electrons' damping isn't calculated, but taken as 0.1 eV. The transitions between bands are smeared by 0.1 eV, and their lifetimes, which would smooth peaks and dips, are left out.", "A reflectance is a flat surface's at normal incidence, and the colour is that of its mirror reflection in daylight. They and ε are means over polarisations. The film is free-standing and has that mean ε, and the sunlight is AM1.5G. The sphere is far smaller than the wavelength, and a value for a range is a mean over photon energy.", "The lowest plasmon is taken as the first energy at which ε₁ rises through zero with an ε₂ under 2, or under 5 if that zero is sharp. The strongest peak of energy loss can lie far higher. Over 8 eV ε₁ often grazes zero, so the plasmon can be many eV wide, and another zero could have counted. Its energy hasn't been tested against measurement."], "values": {"unscreened_plasma_energy_of_free_electrons_eV": 4.56, "least_unscreened_plasma_energy_over_polarisations_eV": 3.8, "polarisation_of_plasmon_and_onset": "across c", "lowest_plasmon_eV": 13.87, "interband_onset_eV": null, "reflectance_percent": {"450 nm": 50, "550 nm": 55, "633 nm": 54, "650 nm": 54}, "permittivity_at_633_nm": {"ε1": 5.6, "ε2": 26}, "interband_ε2": {"0.5 eV": 16, "0.75 eV": 17, "1 eV": 18, "1.25 eV": 22, "1.5 eV": 22, "2 eV": 25, "3 eV": 18, "5 eV": 13}, "colour_CIELAB": {"L*": 79, "a*": -2, "b*": 4, "C*": 4}, "sunlight_absorbed_by_an_opaque_piece_percent": 46, "daylight_through_a_10_nm_film_percent": 19, "width_of_hyperbolic_range_eV": 0.0, "absorption_of_a_small_sphere_in_water_um2_per_um3": {"400 to 700 nm": 12, "700 to 1350 nm": 4.8}, "mean_interband_ε2_from_800_to_2500_nm": 20}, "structure": {"cell": {"a": 3.091, "c": 13.8}, "sites": [["Hf", "4e", 0, 0, 0.329], ["In", "2a", 0, 0, 0]], "relaxed_in": "r²SCAN", "starting_structure": "a guess, made by putting other elements into another crystal's structure, and relaxing or resizing it with learned potentials"}, "ground_state": {"method": "r²SCAN", "program": "dft", "energy_above_hull_meV_per_atom": 0, "magnetic_order": "none"}, "notes_on_the_results": {"notes": ["The free electrons' plasma energy is 4.56 eV (4.9 across c and 3.8 along c). The plasmon is given for light polarised across c, where the crystal conducts best. That polarisation's ε₁ first rises through zero at 0.93 eV, but with an ε₂ of 18 that is too damped to count as a plasmon. The lowest zero that is sharp, or has little loss, is the plasmon at 13.87 eV.", "Up to 8 eV, the mean ε₂ of the transitions between bands has a local peak of 26 at 1.9 eV. For light polarised across c, the ε₂ of the transitions between bands is already over 1 at 0.3 eV, the lowest energy that is looked at, so no onset is given. A clear window, in which it stays under 1 just above the plasmon, is looked for only where the plasmon lies under 5 eV.", "At 633 nm, depending on the polarisation, it reflects 52% across c and 60% along c, a contrast of 9 points by the unrounded values.", "The absorption of a small sphere of it in water has no strong, clear peak between 0.5 and 5 eV, but rises to 41 μm² per μm³ by 5 eV. The sphere's plasmon needs ε₁ near −3.5 and a small ε₂.", "From 2.09 eV to 3.29 eV, ε₁ is negative for one polarisation and positive for another, and that is the widest of several such stretches. But to count as hyperbolic it has to be larger in size than ε₂ in both, and no such range is 0.05 eV wide. Within that stretch it comes nearest at 2.26 eV, where ε is 4.8 + 22i across c and −5.3 + 25i along c."]}, "run_times": {"this_property": ["r²SCAN single point with independent-particle optics (3 atoms, 1,125 k-points, 30 empty bands): 3.9 min on 4 vCPUs (AMD EPYC)."]}}